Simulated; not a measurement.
{"formula": "LuAg4", "space_group": "I4/m", "property": "relaxed structure and formation energy", "method": {"name": "r²SCAN", "program": "dft", "known_error": "On alloys and other crystals with few anions or none in our tests, it missed measured formation enthalpies by 0.05 eV per atom and volumes by 1.5% on average. Its competing phases and elements may have used one too. Put on one zero, their energies agreed within 0.13 meV per atom in nine of ten, but about one magnetic run in fifty ended in another state."}, "notes": ["A learned potential took the relaxation's first steps, and DFT finished it. No distortion of lower symmetry was looked for, except any that an order of spins or orbitals brings, so the crystal may be unstable against one.", "The hull is built from a list of measured and predicted phases of these elements, in the same method. Most of those were relaxed by a learned potential and then loosely by DFT, which in a few left the potential's cell as it was.", "In our tests the cohesive energies of 22 transition metals missed by 0.4 eV per atom on average, and a compound carries its elements' errors in proportion.", "The states at the Fermi level are averaged over about 0.1 eV.", "The formation energy is relative to hcp Lu (ferromagnetic in r²SCAN, unlike the real metal; the moments lower it by about 25 meV per atom) and fcc Ag.", "Our list of phases has no other structure of this formula, so none was compared."], "values": {"formation_energy_eV_per_atom": -0.202, "energy_above_hull_meV_per_atom": 0, "cohesive_energy_eV_per_atom": 3.36, "band_gap_eV": 0.0, "states_at_fermi_level_per_eV_per_atom": 0.32, "unenhanced_sommerfeld_coefficient_mJ_per_K2_per_mol_of_atoms": 0.75, "density_g_per_cm3": 10.82, "volume_Å3_per_atom": 18.61, "magnetic_order": "none", "dimensions_of_bonding": 3, "is_polar": false, "nearest_neighbours_Å": {"Ag–Ag": 2.93, "Lu–Ag": 2.98}, "neighbours": {"Lu": "12 Ag (8 at 2.98 and 4 at 3.00 Å) [cuboctahedron]", "Ag": "9 Ag at 2.93 to 3.03 Å and 3 Lu (2 at 2.98 and 1 at 3.00 Å) [cuboctahedron]"}, "lowest_mixture_of_other_formulas": [{"formula": "LuAg2", "space_group": "I4/mmm", "share_of_atoms": 0.6, "formation_energy_eV_per_atom": -0.311, "structure_is_from": "the Materials Project"}, {"formula": "Ag", "share_of_atoms": 0.4}], "energy_above_that_mixture_meV_per_atom": -15}, "measured": ["Measured at an unlisted temperature: a = 6.670 Å and c = 4.158 Å (McMasters et al., Acta Crystallographica B, 1970; COD 2105365). The relaxed volume is 0.6% larger. In the measured cell, the relaxed fractional coordinates put every atom within 0.03 Å of its measured place.", "Measured: volume 18.50 Å³/atom (diffraction)."], "structure": {"cell": {"a": 6.707, "c": 4.137}, "sites": [["Lu", "2a", 0, 0, 0], ["Ag", "8h", 0.1964, 0.4023, 0]], "relaxed_in": "r²SCAN", "before_relaxation": {"source": "a measured one from the Crystallography Open Database", "space_group": "I4/m", "cell": {"a": 6.67, "c": 4.158}, "sites": [["Lu", "2a", 0, 0, 0], ["Ag", "8h", 0.2, 0.4, 0]]}}, "notes_on_the_results": {"notes": ["The relaxed crystal is itself among the listed phases, one from the Materials Project, and the Materials Project or the COD lists a sample in its space group.", "No lower state came from starting with parallel or opposed spins."]}, "run_times": {"relaxation_and_ground_state": ["r²SCAN single point, 7 runs: from 8 s (5 atoms, 96 k-points, spin-polarised) to 20 s (10 atoms, 180 k-points, spin-polarised, light settings) on 4 vCPUs (AMD EPYC), summing to 87 s.", "r²SCAN single point, 2 runs (10 atoms, 180 k-points, spin-polarised, light settings): 10 to 16 s each on 16 vCPUs (AMD EPYC).", "r²SCAN relaxation (5 atoms, 384 k-points, 6 steps): 17 s on 4 vCPUs (AMD EPYC).", "r²SCAN single point with band energies (5 atoms, 500 k-points, bands at 366 k-points): 26 s on 4 vCPUs (AMD EPYC).", "Together these used 16 vCPU-minutes."]}}